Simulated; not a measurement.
{"formula": "Mg30FeAlO32", "space_group": "P4/mmm", "property": "Bader charges", "method": {"name": "r²SCAN+U (U = 2.5 eV on Fe), with Bader's analysis of the density", "program": "our DFT code", "known_error": "In our tests on over 100 crystals, our DFT code's and VASP's mean charges of an element differed by 0.01 e in the median, and by about 0.3 e at most, in perchlorates, where our DFT code's match a calculation with all the electrons."}, "notes": ["A Bader charge is not an oxidation state: in a salt it's usually smaller, and in an alloy it also counts how the atoms share the space.", "Our own script averages the atoms' charges, and gives any maximum of the density on a bond between two like atoms of a non-metal or metalloid to those atoms.", "The remaining notes are on the crystal's structure and ground state.", "In our tests on oxides, the gap in r²SCAN with a U missed measured ones by 0.5 eV on average, and was about as often too wide as too narrow.", "r²SCAN+U can choose the wrong magnetic order, or give one to a crystal that really has none."], "caution": "The crystal's structure or ground state is in some doubt; see the notes after the results.", "structure": {"cell": {"a": 8.403, "c": 8.424}, "sites": [["Mg", "1a", 0, 0, 0], ["Mg", "1b", 0, 0, 0.5], ["Mg", "2e", 0, 0.5, 0.5], ["Mg", "2f", 0, 0.5, 0], ["Mg", "4j", 0.2511, 0.2511, 0], ["Mg", "4k", 0.25, 0.25, 0.5], ["Mg", "8s", 0.2504, 0, 0.2491], ["Mg", "8t", 0.2518, 0.5, 0.2467], ["Fe", "1c", 0.5, 0.5, 0], ["Al", "1d", 0.5, 0.5, 0.5], ["O", "2g", 0, 0, 0.2515], ["O", "2h", 0.5, 0.5, 0.2802], ["O", "4i", 0, 0.5, 0.2542], ["O", "4l", 0.2488, 0, 0], ["O", "4m", 0.2515, 0, 0.5], ["O", "4n", 0.2391, 0.5, 0], ["O", "4o", 0.2611, 0.5, 0.5], ["O", "8r", 0.2505, 0.2505, 0.2504]], "relaxed_in": "r²SCAN+U (U = 2.5 eV on Fe)", "starting_structure": "a calculated one from the Materials Project"}, "values": {"mean_charges_e": {"Mg": 1.74, "Fe": 0.74, "Al": 2.57, "O": -1.74}, "mean_basin_volumes_Å3": {"Mg": 4.5, "Fe": 11.3, "Al": 3.3, "O": 14.0}}, "ground_state": {"method": "r²SCAN+U", "program": "our DFT code", "energy_above_hull_meV_per_atom": 40, "magnetic_order": "ferromagnetic", "kind_of_order_is_decided_in_this_method": false}, "notes_on_the_results": {"notes": ["The remaining notes are on the crystal's structure and ground state.", "The lowest calculated mixture of competing phases rests on the fitted energy of Fe, with which that metal's compounds are usually off by 0.1 eV for each of its atoms, and seldom by over 0.3. Alloys and other metal-rich compounds of Fe are left out in r²SCAN+U, and one of them might lower the mixture.", "The magnetic order is undecided, since the lowest states are too close to rank with confidence. The spins lie 8.4 Å or more apart and hardly couple, so they would be paramagnetic at all but the lowest temperatures."]}, "run_times": {"this_property": ["Our DFT code, r²SCAN+U single point with Bader charges (64 atoms, 96 k-points, spin-polarised): 2.1 min on 16 vCPUs (AMD EPYC)."]}}